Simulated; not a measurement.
{"material": "amorphous Sn₇₈Ge₂₂ oxide", "nominal_atomic_percent": {"Ge": 7.33, "O": 66.67, "Sn": 26.0}, "how_its_cells_were_made": "The learned potential PET-MAD-S 1.6 cooled 6 melts of about 100 atoms (starting temperature 3200 to 3600 K) at 71 to 80 K/ps, with its pressure corrected to DFT's, to 45% of their starting temperature, and then to 300 K in a few ps. VASP, in r²SCAN+rVV10 without spin, then relaxed each glass's atoms and volume at 0 K. Springs kept the hot anions from pairing. So fast a quench leaves more disorder than a real glass has, and the composition may really crystallise or unmix.", "cell": "Number 3 of 6. One cell's values scatter about the glass's.", "atoms_in_the_cell": {"Ge": 7, "O": 66, "Sn": 26}, "structure": {"method": "A learned potential's quench, last relaxed in r²SCAN+rVV10 by our DFT code.", "cubic_cell_side_angstrom": 10.926, "positions_angstrom": {"Ge": [[8.05, 2.94, 5.37], [4.89, 10.81, 6.37], [6.24, 8.29, 5.32], [2.99, 2.58, 9.63], [4.2, 1.23, 3.75], [6.79, 9.32, 2.49], [10.24, 10.48, 9.98]], "O": [[7.34, 2.71, 3.72], [0.57, 5.38, 7.78], [3.05, 9.04, 0.77], [0.04, 10.63, 8.33], [10.71, 4.67, 1.61], [1.67, 9.12, 6.64], [3.52, 0.25, 7.39], [6.15, 5.14, 4.59], [2.59, 6.6, 1.1], [0.23, 6.96, 5.54], [6.0, 0.91, 7.44], [8.31, 10.34, 7.54], [8.62, 9.9, 10.06], [9.03, 4.28, 4.95], [9.72, 9.25, 5.72], [0.64, 0.53, 5.67], [1.78, 2.62, 8.35], [6.05, 9.78, 9.99], [7.4, 7.2, 6.07], [5.2, 1.33, 5.23], [5.77, 9.3, 6.69], [5.62, 7.12, 10.6], [4.26, 0.24, 2.35], [2.99, 5.58, 4.07], [7.8, 8.31, 1.49], [4.76, 7.54, 4.77], [0.8, 3.76, 5.17], [2.39, 0.46, 9.85], [9.65, 4.02, 9.85], [3.75, 3.66, 5.85], [1.29, 0.8, 1.78], [4.54, 2.72, 8.84], [2.24, 3.68, 2.1], [5.18, 5.27, 7.29], [10.46, 1.97, 3.26], [1.46, 9.17, 3.85], [9.98, 10.32, 3.25], [3.98, 10.18, 4.89], [4.93, 5.39, 1.92], [5.2, 8.61, 2.4], [7.02, 3.41, 6.71], [7.52, 7.48, 8.57], [9.13, 6.93, 3.62], [4.51, 2.96, 3.22], [9.78, 2.19, 7.37], [1.98, 8.33, 9.12], [10.3, 7.78, 8.27], [8.56, 1.21, 5.19], [2.97, 6.95, 6.43], [8.99, 5.51, 7.41], [6.16, 3.17, 1.15], [0.69, 6.27, 10.31], [7.64, 1.94, 9.57], [7.08, 4.84, 9.58], [2.49, 1.61, 4.14], [7.94, 4.99, 1.58], [7.16, 9.25, 4.22], [3.22, 4.3, 10.5], [8.98, 6.86, 10.72], [0.11, 7.6, 1.91], [10.34, 1.25, 10.4], [3.71, 1.9, 0.27], [1.03, 3.08, 10.76], [7.12, 0.09, 2.2], [0.37, 9.71, 0.14], [8.82, 2.3, 1.31]], "Sn": [[7.28, 8.19, 10.45], [9.42, 6.34, 1.74], [4.38, 5.62, 5.47], [10.53, 5.08, 5.93], [8.58, 1.1, 3.04], [5.12, 2.78, 7.0], [10.83, 2.46, 1.35], [7.74, 3.46, 10.82], [4.46, 7.27, 1.19], [2.94, 0.1, 0.84], [7.07, 0.2, 9.03], [2.45, 3.69, 4.17], [10.45, 8.36, 3.95], [6.52, 4.38, 2.85], [10.82, 2.6, 8.97], [4.19, 3.58, 1.26], [2.08, 10.22, 8.28], [1.54, 4.93, 0.62], [9.86, 0.33, 6.54], [1.25, 7.29, 7.45], [9.91, 5.93, 9.2], [7.03, 5.56, 7.77], [1.34, 8.03, 0.26], [2.91, 8.54, 5.12], [0.83, 0.39, 3.74], [8.69, 8.36, 7.18]]}}, "density": {"method": "The volume that VASP's r²SCAN+rVV10 gave after the learned potential's quench.", "known_error": "It was 4% from the measured density (root mean square) in 45 oxide glasses and dense films.", "g_per_cm3": 5.92}, "thermal_conductivity": {"method": "Calculated by the harmonic theory of Allen and Feldman, in r²SCAN+rVV10 without spin, by our plane-wave PAW DFT code. That relaxed the cell's atoms again at its volume, to 0.003 eV/Å, and found its force constants by perturbation theory, at 500 eV and Γ. They were interpolated to 4×4×4 wavevectors, with the long-ranged forces of the Born charges. A mode's diffusivity sums its couplings to the others by the heat flux, and we gave that sum's delta function a Gaussian's standard deviation of 1.1 meV, which is four spacings of the lower half of the modes. The modes have Bose–Einstein statistics, and the structure is frozen at every temperature. Anharmonicity, the long free paths of sound waves, any electrons' heat and a film's interfaces are left out.", "known_error": "It usually reads low, and it failed its check on films. For about 55 bulk oxide glasses at room temperature, it gave a median 0.8 of the measured value, and 0.65 to 1.1 for eight in ten. About a quarter of those were measured as diffusivities, which we multiplied by our own heat capacities. For 19 oxide and nitride films the median was 0.8 too, but that range was 0.5 to 1.6, and it predicted the changes between one laboratory's films no better than assuming none. In–Zn and In–Ga–Zn oxides read 0.45 to 0.75, and no oxide of Hf or Zr could be checked. Other temperatures are nearly unchecked, and the cold values can be much lower still, as Si₃N₄'s was at 100 K.", "at_300_k_w_per_m_k": 0.666, "along_x_y_and_z_at_300_k_w_per_m_k": [0.636, 0.69, 0.672], "by_temperature_w_per_m_k": {"100 K": 0.376, "150 K": 0.491, "200 K": 0.57, "250 K": 0.626, "300 K": 0.666, "400 K": 0.716, "500 K": 0.744, "600 K": 0.76}}, "dielectric_response": {"method": "Perturbation theory in r²SCAN+rVV10 by our DFT code, on a shifted 2×2×2 mesh, with the ions' part from the harmonic modes at Γ. One soft mode can dominate that part in a cell.", "known_error": "These weren't themselves checked against measurements. In 356 oxide cells both constants were a median 2% above those of a method in VASP, whose static constant erred by about 25% against measured oxides. That one was 1.6 to 1.8 times too high for five of nine films with much La or Zr, and only 0.4 to 0.6 of the four highest measured constants, those of Nb₂O₅, SrTa₂O₆, LaLuO₃ and a bismuth borate.", "electronic_dielectric_constant": 3.97, "static_dielectric_constant": 13.8, "mean_born_charges_e": {"Ge": 3.58, "O": -1.98, "Sn": 4.05}}, "run_times": ["r²SCAN+rVV10 relaxation, perturbation theory with a field and Allen–Feldman sums in our DFT code (99 atoms): 687 s on 16 vCPUs (AMD EPYC)."]}